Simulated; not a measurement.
{"step": "Cu(hfac)(cod)* → Cu(cyclo[CCH2CH2CHCHCH2CH2CH])(hfac)* + H*", "covered_by": "Cu*, 40 in the cell, or 21.9 a nm²", "abbreviations": {"cod": "1,5-cyclooctadiene, C8H12", "hfac": "hexafluoroacetylacetonate, C5HO2F6"}, "face": "θ-CuAl₂(001)", "about": "Part of a network of reactions for the thermal atomic layer deposition of CuAl2 on itself. The slab was cut from the crystal at rev-vdW-DF2's lattice (a = 6.044, c = 4.870 Å), and is 7.1 Å thick, with its lowest 55% of atoms held and Al outermost. In rev-vdW-DF2 it had the lowest surface energy of 29 endings of 9 low-index faces that aren't polar, each in its smallest cell, at chemical potentials midway between those of the film's equilibria with its two neighbouring solids. In rev-vdW-DF2's tests of this slab with Cl, CO and an adatom, a finer k-mesh than the energies' moved an energy of adsorption by up to 0.07 eV (5.8%), a wider cell (where the site was the same) by 0.02 eV (1.8%), and more held layers by 0.10 eV (8.0%), where the percentages are of those energies' mean size. The film is taken to be this form of the crystal, though it may grow in another, or be amorphous.", "method": "Plane-wave PAW DFT in our DFT code. rev-vdW-DF2 made the structures and vibrations, from starts that learned potentials proposed, and r²SCAN+rVV10, optB88-vdW and RPBE are single points on those structures. optB88-vdW is close kin to rev-vdW-DF2, so their agreement shows little. RPBE has no dispersion, so it binds large fragments too weakly, to the slab and to each other. A star marks what is adsorbed. Energies are electronic, with no zero-point energy unless they say so. PET-MAD ran with D3 dispersion. The slab is Al80Cu30, with its lowest 60 atoms held, in a cell of 1.83 nm² by 30 Å, with a dipole correction. Its k-mesh is 2×2 shifted for structures and 3×3 for energies, which are extrapolated from a Gaussian smearing of 0.2 eV. Each energy had a search for lower electronic states. rev-vdW-DF2's also tested for a magnet, and the other methods have spin only where it found one. In a bond or a structure the slab's atoms are marked (s) and the layer's (l), and z is from the slab's highest atom under the layer alone. Atoms count as bonded within 1.22 times the sum of their covalent radii plus 0.1 Å, and hollows of different stacking aren't told apart. Wavenumbers are with the slab held still, so by the reduced mass the stretch of a bond to one of its atoms is too low, by up to about half where that atom is much the lighter. The layer is held still too, so the stretch of a heavy atom's bond to one of its light atoms can be several times too low. The layer serves as the surface. Its atoms stay near their places in the lowest arrangement found in which all touch the slab, and none of the slab's moves by over about 1.8 Å. Each energy is taken against that layer alone. Whatever the equation names is added to the whole layer. Whether such a layer would form, or last at a process's temperature, isn't tested here. Each reactant and product is at its lowest found, in a cell of its own with the whole layer. But Cu(hfac)(cod)* was sought by landing the free molecule, so a lower form may lie behind a barrier. A path may pass through such a form, and the values still count from the given one.", "the_layer_alone_in_rev-vdW-DF2": {"copies_by_their_bonds": {"Cu to 1 Al": 15, "Cu to 4 Al": 12, "Cu to 6 Al and 2 Cu": 3, "Cu to 2 Al": 3, "Cu to 3 Al and 1 Cu": 2, "Cu to 3 Al": 2, "Cu to 7 Al and 2 Cu": 1, "Cu to 6 Al and 1 Cu": 1, "Cu to 6 Al": 1}, "contacts_of_bonding_length_between_copies": {"Cu–Cu": 100}, "it_rebuilds_the_face": "It moves atoms of the slab by up to about 1.6 Å."}, "search": "The learned potential PET-MAD began 18 scans and 40 guesses with the bonds half made, and refined the lowest. DFT tried 3 of its lowest paths, and a lower one may exist. Moves between sites are taken to be faster than the step.", "known_errors": ["Against 15 barriers of small molecules on Ru, Rh, Ir and NiAl, derived from measurements (three are those of functionals that match molecular beams, one of them RPBE), the mean absolute error was 0.41 eV (46% of the mean size) in rev-vdW-DF2, 0.50 (55%) in r²SCAN+rVV10, 0.35 (39%) in optB88-vdW and 0.16 (18%) in RPBE. On average rev-vdW-DF2 put the 7 from the gas 0.56 eV (77%) too low, the 5 splittings on the surface 0.29 eV (31%) too low and the 3 recombinations 0.28 eV (22%) too high. In rev-vdW-DF2, 29 differences between them of over 0.2 eV (0.87 on average) were 58% off, and 86% had the right sign. So rev-vdW-DF2 missed our pass mark (0.2 eV and 25%, with differences under 50% off and 85% right in sign). RPBE met it. Trends between faces are barely tested. No measured case had a halogen, a precursor or a large ligand, or was on Mo or a silicide.", "In all 26 whole reactions that were checked against tabulated enthalpies (of metal halides, carbonyls and RuO₄), all four methods put the way from the gaseous precursor to the film too far uphill, by a mean 1.6 to 1.9 eV a molecule (47% to 57% of the mean size). Their spread doesn't show this error, and how it's shared among the steps is unknown.", "That check is of clean faces. Among spectators only two values were checked, water's binding among O on Ru and CO's barrier to burning among O on Rh (with 0.44 of a layer, against the measured 0.5), and the mean absolute error was 0.18 eV (20% of the mean size) in rev-vdW-DF2, 0.33 (37%) in r²SCAN+rVV10, 0.18 (21%) in optB88-vdW and 0.27 (30%) in RPBE. These are too few for a pass.", "A lower arrangement may exist. A fragment that is no step's reactant has seldom had such a start.", "Of 161 random states and tops on covered faces, a search twice as long from another seed found one lower by over 0.1 eV for 29 (18%), by 1.12 eV at most, and only a higher one for 25. It found one for 1 of the 2 that had none.", "In 14 random cases with no spin in the narrower cells, VASP's r²SCAN+rVV10 gave the saddles' heights over their two ends within 0.008 eV of this program's on average (1.0% of their mean size), and 0.04 eV at worst."], "outcome": "The top is a saddle that was converged on DFT's forces, with a negative curvature along its mode. DFT relaxations from its two sides gave the structures before and after it. Those could stop at 0.05 eV/Å, so either may be a shelf and no true minimum.", "top_above_the_reactants_eV": {"covered": {"rev-vdW-DF2": 0.9, "r²SCAN+rVV10": 0.77, "optB88-vdW": 1.02, "RPBE": 1.03, "range": "0.26 eV, 28% of their mean size (0.25 eV without RPBE)"}}, "top_above_the_free_molecule_eV": {"covered": {"rev-vdW-DF2": -1.18, "r²SCAN+rVV10": -1.96, "optB88-vdW": -1.34, "RPBE": 1.25, "range": "3.21 eV, 224% of their mean size (0.78 eV without RPBE)", "signs": "differ, but only by RPBE's"}}, "rates": {"about": "By transition-state theory, at kT/h over the highest in free energy of the top and the two sides, with no tunnelling, diffusion or count of equivalent paths. Where two fragments meet, a constant is per site, and is to be multiplied by both coverages. The adsorbate's atoms vibrate harmonically on a rigid slab, with imaginary modes and those under 50 cm⁻¹ raised to that, which understates the entropy of what is loosely bound. They leave out the layer's own vibrations and the entropy of its arrangements. The products apart have no energy here, so no rise to them is counted.", "°C": [200, 300, 400], "forward": {"rev-vdW-DF2_zero_point_change_to_the_top_eV": -0.18, "rev-vdW-DF2_prefactor_over_the_top_at_300_°C_per_s": "2.2e+12", "log10_rate_constant_per_s": {"rev-vdW-DF2": [4.6, 6.0, 7.0], "r²SCAN+rVV10": [5.9, 7.1, 7.9], "optB88-vdW": [3.4, 5.0, 6.1], "RPBE": [3.2, 4.8, 6.0], "range": [2.7, 2.3, 1.9], "range_without_RPBE": [2.5, 2.1, 1.8]}}, "from_the_gas": {"about": "Of an ideal gas that is trapped at every collision, and then either leaves or takes this step, on 15 sites a nm².", "collisions_per_site_and_s_at_10_Pa": [4100.0, 3800.0, 3500.0], "log10_chance_per_collision": {"rev-vdW-DF2": [0.0, 0.0, 0.0], "r²SCAN+rVV10": [0.0, 0.0, 0.0], "optB88-vdW": [0.0, 0.0, 0.0], "RPBE": [-17.4, -15.2, -13.7], "range": [17.4, 15.2, 13.7], "range_without_RPBE": [0.0, 0.0, 0.0]}}}, "in_rev-vdW-DF2": {"apart": {"Cu(hfac)(cod)*": "Cu to 4 Cu; O to 1 Cu; C to 1 Cu"}, "along_the_path": {"before": {"eV_against_the_top_on_the_structures_mesh": -0.9, "parting_C4–H5_Å": 1.11, "bonded": "Cu to 4 Cu; O to 1 Cu; C to 1 Cu"}, "top": {"eV_against_the_top_on_the_structures_mesh": 0.0, "parting_C4–H5_Å": 1.74, "bonded": "Cu to 4 Cu; C to 1 Cu (×2); H to 1 Cu; O to 1 Cu"}, "after": {"eV_against_the_top_on_the_structures_mesh": -0.29, "parting_C4–H5_Å": 2.62, "bonded": "Cu to 4 Cu; C to 1 Cu (×2); H to 3 Cu; O to 1 Cu"}}, "at_the_top": {"bonds_to_the_slab_Å": {"Cu1–Cu(l)": [2.54, 2.54, 2.6, 2.68], "C4–Cu(l)": [2.02], "H5–Cu(l)": [1.6], "O22–Cu(l)": [2.04], "C24–Cu(l)": [2.24]}, "own_bonds_Å": {"Cu1–C2": 2.3, "Cu1–C4": 2.23, "C2–C4": 1.37, "C4–C6": 1.51, "C6–C9": 1.55, "Cu1–C12": 2.24, "C9–C12": 1.51, "Cu1–C14": 2.27, "C12–C14": 1.37, "C14–C16": 1.51, "C2–C19": 1.51, "C16–C19": 1.55, "O22–C23": 1.27, "C23–C24": 1.42, "C24–C26": 1.44, "Cu1–O27": 2.07, "C26–O27": 1.25, "C26–C28": 1.55, "C28–F29": 1.36, "C28–F30": 1.36, "C28–F31": 1.34, "C23–C32": 1.54, "C32–F33": 1.34, "C32–F34": 1.36, "C32–F35": 1.36}, "bader_charge_e": -0.69, "bader_charges_e": {"Cu1": 0.46, "C2": -0.08, "C4": -0.25, "C6": 0.04, "C9": 0.03, "C12": -0.09, "C14": -0.09, "C16": 0.05, "C19": 0.05, "O22": -1.13, "C23": 0.83, "C24": -0.14, "C26": 0.9, "O27": -1.14, "C28": 1.73, "F29": -0.62, "F30": -0.64, "F31": -0.64, "C32": 1.73, "F33": -0.64, "F34": -0.64, "F35": -0.62}, "work_function_eV": {"the_layer_alone": 4.75, "with_it": 4.27}, "wavenumbers_cm-1": "928i 25 36 37 38 42 50 52 65 74 80 101 103 121 129 133 143 153 164 180 181 212 222 237 249 257 286 307 312 326 346 362 417 429 439 480 493 495 532 545 559 565 627 649 663 674 688 711 741 774 775 806 812 824 847 858 892 902 952 969 977 1007 1030 1044 1045 1055 1068 1101 1122 1124 1147 1164 1169 1185 1199 1222 1225 1277 1293 1302 1317 1326 1369 1403 1415 1428 1440 1445 1459 1465 1524 1554 1560 2900 2904 2909 2928 2956 2963 2967 3000 3011 3029 3065 3071"}}, "notes": ["The two faces' tops are bound in unlike ways, so their difference includes a change of path.", "In RPBE the reactant lies above the free molecule at this structure, so barriers and rates from that state mean little there."], "doubts": ["Some of these results are doubtful; see the notes after them."], "notes_on_the_results": {"doubts": ["Cu(hfac)(cod)* moves distant atoms of the slab or the layer by up to 0.94 Å, so its energy may include a change of the face itself.", "In rev-vdW-DF2 1 of 5 starts of Cu(hfac)(cod)* didn't stay as they were. The lowest of those moved an atom of the surface by 1.9 Å, 0.06 eV above the given state.", "On PET-MAD 15 of 112 starts of Cu(hfac)(cod)* broke up, so it may split as it lands. Its state is only the lowest that stayed whole.", "In rev-vdW-DF2 4 of 5 starts of Cu(hfac)(cod)* on the clean face didn't stay as they were. The lowest of those became Cu(cod)* + hfac*, 0.62 eV below the given state, which may be short-lived.", "On PET-MAD 19 of 112 starts of Cu(hfac)(cod)* on the clean face broke up, so it may split as it lands. Its state is only the lowest that stayed whole.", "The top moves distant atoms of the slab or the layer by up to 0.92 Å, so its energy may include a change of the face itself.", "The top is taken against the reactant's rearranged layer too.", "The layer itself may not last. In rev-vdW-DF2 a structure of it in which one of the slab's atoms left its site lay 0.98 eV lower, and was set aside."]}, "run_times": ["a search for a fragment's layers with the learned potential PET-MAD (153 atoms): 6,309 s on 16 vCPUs (AMD EPYC).", "anneals by molecular dynamics, and relaxations with a learned potential, and not DFT (150 atoms): 49 s on one shared H100.", "relaxations with a learned potential, and not DFT (150 atoms): 2 s on one shared H100.", "rev-vdW-DF2 relaxation of a slab in our DFT code, 5 runs (150 atoms): 251 to 1,062 s each on 16 vCPUs (AMD EPYC, Intel Xeon).", "a run of our DFT code that needed more memory, 4 runs (150 to 185 atoms): 220 to 433 s each on 16 vCPUs (AMD EPYC, Intel Xeon).", "rev-vdW-DF2 single point on a slab in our DFT code, with a search for lower electronic states, 4 runs (150 to 185 atoms): 188 to 439 s each on 32 vCPUs (AMD EPYC, Intel Xeon).", "a search for a fragment's poses with the learned potential PET-MAD (185 atoms): 3,060 s on 16 vCPUs (AMD EPYC).", "a search for a step's saddles with the learned potential PET-MAD (185 atoms): 4,163 s on 16 vCPUs (Intel Xeon).", "rev-vdW-DF2 search for a saddle and its ends in our DFT code, with the learned potential PET-MAD choosing the steps (185 atoms): 4,498 s on 16 vCPUs (Intel Xeon).", "r²SCAN+rVV10 single point on a slab in our DFT code, with a search for lower electronic states, 3 runs (150 to 185 atoms): 397 to 1,049 s each on 16 vCPUs (AMD EPYC, Intel Xeon).", "optB88-vdW single point on a slab in our DFT code, with a search for lower electronic states, 3 runs (150 to 185 atoms): 149 to 423 s each on 16 vCPUs (AMD EPYC, Intel Xeon).", "RPBE single point on a slab in our DFT code, with a search for lower electronic states, 3 runs (150 to 185 atoms): 107 to 150 s each on 16 vCPUs (AMD EPYC).", "rev-vdW-DF2 single point on a slab in our DFT code, with a search for lower electronic states, 2 runs (150 atoms): 87 to 217 s each on 16 vCPUs (Intel Xeon).", "rev-vdW-DF2 force constants of an adsorbate by finite differences in our DFT code, 6 runs (185 atoms): 1,888 to 6,021 s each on 16 vCPUs (Intel Xeon)."]}